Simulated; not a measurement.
{"formula": "NaCo2AlF8", "space_group": "P2/m", "property": "orbital make-up of the electronic states", "method": {"name": "r²SCAN+U (U = 2.3 eV on Co), with Löwdin's projections of the states", "program": "our DFT code", "known_error": "In our tests on eleven compounds of Cr to Ni, VASP's U, which acts on other orbitals than our DFT code's, gave the d states 1 to 9 points more of the valence edge, in one made the lowest empty state another band's, and moved the d states' centre up by up to 0.4 eV and the anion's p down by up to 0.6 in the five where those were compared, while another choice of orbitals often changes a share by 10 to 60% of itself."}, "notes": ["Our DFT code projects the states on free atoms' orbitals, made orthogonal by Löwdin's method, and our own script averages over energy, so counts and shares are approximate.", "A shell's centre is the mean energy of the middle 80% of its filled states, over all its element's atoms, and its marks are the means around their 10% and 90% points. Its count includes its share of the bonds, so a formally empty shell has one too.", "What a shell has below the lowest energy that is counted, as in the 2s bands of N, O and F, is left out, so its count can be short.", "Energies are from the valence-band top, and states are counted down to −12 eV. A shell may have gaps between its marks, so its centre is a mean and needn't be a level. Weight in a distant band can pull a mark far out, and the centre too.", "The U lowers the filled states of the shell that it acts on and raises the empty ones, so these figures depend on its size.", "The shares of the highest filled and the lowest empty state are means over any states that are degenerate with them. Those within 0.3 eV can differ, since a flatter band nearby can outweigh that state.", "The rest of the states lies in shells that aren't named, such as most elements' outer s, or in no orbital, as between the atoms. Most metals' empty p shells aren't projected on, so their neighbours' counts and shares take in part of that weight.", "The remaining notes are on the crystal's structure and ground state.", "In our tests on five chlorides and bromides, the gap in r²SCAN with a U was up to 1.5 eV too narrow. We have tested no fluoride, whose gap may be several eV too narrow.", "r²SCAN+U can choose the wrong magnetic order, or give one to a crystal that really has none.", "With a U, an order of the d orbitals can distort a crystal far more than it really does."], "caution": "The crystal's structure or ground state is in some doubt; see the notes after the results.", "values": {"filled_shells": {"Co 3d": {"electrons_per_atom": 7.1, "centre_eV": -2.13, "lower_mark_eV": -5.2, "upper_mark_eV": -0.1}, "Al 3p": {"electrons_per_atom": 0.5, "centre_eV": -5.5, "lower_mark_eV": -6.4, "upper_mark_eV": -3.6}, "F 2p": {"electrons_per_atom": 5.7, "centre_eV": -3.96, "lower_mark_eV": -5.9, "upper_mark_eV": -2.1}}, "shares_within_0.3_eV_of_the_valence_band_top_percent": {"Co 3d": 85, "F 2p": 14}, "shares_within_0.3_eV_of_the_conduction_band_bottom_percent": {"Co 3d": 97, "F 2p": 3, "the rest": 1}, "shares_of_the_highest_filled_state_percent": {"Co 3d": 83, "F 2p": 17}, "shares_of_the_lowest_empty_state_percent": {"Co 3d": 97, "F 2p": 2, "the rest": 1}}, "structure": {"cell": {"a": 4.647, "b": 6.322, "c": 4.682, "beta": 90.85}, "sites": [["Na", "1a", 0, 0, 0], ["Co", "2l", 0.5, 0.2525, 0.5], ["Al", "1b", 0, 0.5, 0], ["F", "2m", 0.3293, 0, 0.6947], ["F", "2n", 0.2845, 0.5, 0.7202], ["F", "4o", 0.1885, 0.2952, 0.1923]], "relaxed_in": "r²SCAN+U (U = 2.3 eV on Co)", "starting_structure": "a calculated one from the Alexandria database"}, "ground_state": {"method": "r²SCAN+U", "program": "our DFT code", "energy_above_hull_meV_per_atom": 35, "magnetic_order": "antiferromagnetic"}, "notes_on_the_results": {"notes": ["The remaining notes are on the crystal's structure and ground state.", "The crystal's relaxation began in space group Cmmm with 12 atoms in the primitive cell, and didn't keep that symmetry.", "The electrons with a U may settle in several states, and this is the lowest that a search found in this cell."]}, "run_times": {"this_property": ["Our DFT code, r²SCAN+U single point with density of states (24 atoms, 96 k-points, 768-point k-mesh for the density of states, spin-polarised): 68 s on 16 vCPUs (Intel Xeon)."]}}